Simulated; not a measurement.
{"formula": "Ag2SeO3", "space_group": "P2_1/c", "property": "refractive index and optical absorption", "method": {"name": "r²SCAN by independent particles, moved to HSE06's gap, without excitons, local fields, phonons or spin–orbit coupling", "program": "dft", "known_error": "In our tests on 54 crystals with direct gaps over 1.2 eV, it missed the refractive index measured below the gap by 3% on average, while Abbe numbers were about a quarter too high, and absorption near the edge was often only half the measured."}, "notes": ["The onsets share the error of HSE06's gap. In our tests on 80 compounds of Cu or Ag, HSE06 missed the measured gap by 0.35 eV on average, and was usually too narrow.", "The remaining notes are on the crystal's structure and ground state.", "r²SCAN puts Cu's and Ag's filled d levels too high, so such a compound's gap is typically 0.8 to 1.5 eV too narrow, and can close."], "structure": {"cell": {"a": 4.823, "b": 10.358, "c": 6.982, "beta": 90.37}, "sites": [["Ag", "4e", 0.2227, 0.2493, 0.4034], ["Ag", "4e", 0.2303, 0.5846, 0.3729], ["Se", "4e", 0.2507, 0.5925, 0.8426], ["O", "4e", 0.1041, 0.1066, 0.6442], ["O", "4e", 0.273, 0.0344, 0.1869], ["O", "4e", 0.3118, 0.7188, 0.6885]], "relaxed_in": "r²SCAN", "starting_structure": "a measured one from the Crystallography Open Database"}, "values": {"refractive_index_at_long_wavelengths": 2.09, "electronic_permittivity": 4.38, "refractive_index_at_589_nm": 2.16, "refractive_index_at_589_nm_by_polarisation": {"at 29° from c": 2.1, "at 29° from a": 2.18, "along b": 2.19}, "birefringence_at_long_wavelengths": 0.082, "birefringence_at_589_nm": 0.085, "abbe_number": 23, "onset_of_direct_absorption_at_1_per_μm_eV": 3.99, "onset_above_band_gap_eV": 0.63, "onset_of_direct_absorption_at_10_per_μm_eV": 4.41, "direct_absorption_at_589_nm_per_μm": 0, "efficiency_of_an_ideal_solar_cell_0.5_μm_thick_by_direct_absorption_percent": 0.2}, "ground_state": {"method": "r²SCAN", "program": "dft", "energy_above_hull_meV_per_atom": 0, "magnetic_order": "none"}, "notes_on_the_results": {"notes": ["Every transition is moved up by 1.15 eV, which makes the least direct gap 3.43 eV, as in HSE06. The band gap in HSE06 is 3.35 eV, and without phonons nothing is absorbed between the two.", "The transition across r²SCAN's least direct gap, at Γ, is weak: its Kane energy 2|p|²/m is 0.02 eV, as a mean over polarisations. The first transition at that point whose mean Kane energy is 1 eV or more lies 1.99 eV higher.", "Direct absorption that is under 1 per μm, but can still matter in a thick piece, begins at the least direct gap of 3.43 eV.", "Some polarisation reaches 1 per μm at 3.94 eV, and at 4.21 eV all of them do, a spread of 0.27 eV. The first polarisation lies at 38° from a and the last along b, 90° apart.", "Up to 10 eV, the mean ε₂, smoothed, has a peak of 4.4 at 6.5 eV."]}, "run_times": {"this_property": ["HSE06 single point with band energies (24 atoms, 45 k-points, bands at 6 k-points): 76 s on 16 vCPUs (AMD EPYC).", "r²SCAN single point with independent-particle optics, 2 runs (24 atoms, 48 k-points): 36 s (1 k-point for the optics, 35 empty bands) and 14 min (74 empty bands) on 4 vCPUs (AMD EPYC).", "Together these used 78 vCPU-minutes."]}}